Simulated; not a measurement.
{"formula": "Sc6Cu5Ag", "space_group": "Cmmm", "property": "plasma frequency and Fermi velocity", "method": {"name": "r²SCAN", "program": "The DFT code and BoltzTraP2 26.3.1", "known_error": "In our tests on 28 metals, its plasma frequencies missed the measured ones by 13% in the median and were mostly too high, most of all in the magnets Fe and FeSn, at 1.7 and 2.6 times the measured."}, "notes": ["BoltzTraP2 interpolated the bands from 16704 irreducible k-points. The sums over the Fermi surface are at 300 K, without spin–orbit coupling. The plasma frequency is Drude's, unscreened. All electrons are taken to have one mean free path λ, which isn't calculated. Correlations that make electrons heavier are left out."], "structure": {"cell": {"a": 4.617, "b": 13.849, "c": 6.553}, "sites": [["Sc", "4k", 0, 0, 0.2415], ["Sc", "8n", 0, 0.3296, 0.2458], ["Cu", "2b", 0.5, 0, 0], ["Cu", "4i", 0, 0.1644, 0], ["Cu", "4j", 0, 0.1656, 0.5], ["Ag", "2c", 0.5, 0, 0.5]], "relaxed_in": "r²SCAN", "starting_structure": "a calculated one from the Alexandria database"}, "values": {"plasma_frequency_eV": 4.85, "rms_fermi_velocity_1e5_m_per_s": 4.97, "resistivity_times_mean_free_path_1e-16_ohm_m2": 10.9, "lowest_plasma_frequency_eV": 4.78, "highest_plasma_frequency_eV": 4.98, "resistivity_times_mean_free_path_along_best_axis_1e-16_ohm_m2": 10.5, "resistivity_times_mean_free_path_along_worst_axis_1e-16_ohm_m2": 11.1}, "ground_state": {"method": "r²SCAN", "program": "dft", "energy_above_hull_meV_per_atom": 10, "magnetic_order": "none"}, "notes_on_the_results": {"notes": ["The plasma frequency is 4.98 eV along c, 4.79 along a and 4.78 along b, with a root mean square of 4.85. On their own k-mesh, these sums have 0.64 states per eV and atom at the Fermi level.", "The resistivity times λ is 10.5 × 10⁻¹⁶ Ω m² along c, 11.1 along a and 11.1 along b, with a harmonic mean of 10.9."]}, "run_times": {"this_property": ["r²SCAN single point with band energies, 43 runs (12 atoms, 192 k-points): from 9 s (bands at 72 k-points) to 39 s (bands at 903 k-points) on 16 vCPUs (AMD EPYC), summing to 19 min.", "BoltzTraP2, band interpolation and Boltzmann transport, 5 runs (12 atoms, 10 bands): from 6 s (72 irreducible k-points) to 80 s (2,940 irreducible k-points) on 4 vCPUs (AMD EPYC), summing to 2.0 min.", "BoltzTraP2, band interpolation and Boltzmann transport, 2 runs (12 atoms, 10 bands): 5.5 min (8,120 irreducible k-points) and 19 min (16,704 irreducible k-points) on 32 vCPUs.", "Together these used 18 vCPU-hours."]}}